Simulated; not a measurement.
{"formula": "ScNbSi2", "space_group": "P2/c", "property": "orbital make-up of the electronic states", "method": {"name": "r²SCAN, with Löwdin's projections of the states", "program": "our DFT code", "known_error": "In our tests on 61 crystals, our DFT code and VASP agreed within 0.05 eV on a centre and 1 point on a share nine times in ten, but another choice of orbitals often changes a share by 10 to 60% of itself, and typically moves a centre by 0.1 eV, or by 0.3 for an early metal's d and 0.7 for a metal's p."}, "notes": ["Our DFT code projects the states on free atoms' orbitals, made orthogonal by Löwdin's method, and our own script averages over energy, so counts and shares are approximate.", "A shell's centre is the mean energy of the middle 80% of its filled states, over all its element's atoms, and its marks are the means around their 10% and 90% points. Its count includes its share of the bonds, so a formally empty shell has one too.", "Energies are from the Fermi level, and states are counted down to −17 eV. A shell may have gaps between its marks, so its centre is a mean and needn't be a level. Weight in a distant band can pull a mark far out, and the centre too.", "Densities of states are of both spins, and are converged to about 5%, except beside narrow peaks and in dips. Those at the Fermi level are averaged over about 0.1 eV, so beside a steep edge they take in its tail.", "The rest of the states lies in shells that aren't named, such as most elements' outer s, or in no orbital, as between the atoms. Most metals' empty p shells aren't projected on, so their neighbours' counts and shares take in part of that weight.", "The d shell of Sc is wide enough to take in part of the neighbours' states, so its weight in the filled states and at the Fermi level can be too high."], "structure": {"cell": {"a": 5.193, "b": 5.201, "c": 10.028, "beta": 105.22}, "sites": [["Sc", "4g", 0.1995, 0.1252, 0.146], ["Nb", "4g", 0.3003, 0.3709, 0.8583], ["Si", "4g", 0.1679, 0.3757, 0.583], ["Si", "4g", 0.3365, 0.1312, 0.4241]], "relaxed_in": "r²SCAN", "starting_structure": "a calculated one from the Alexandria database"}, "values": {"filled_shells": {"Sc 3d": {"electrons_per_atom": 2.1, "centre_eV": -2.25, "lower_mark_eV": -6.5, "upper_mark_eV": -0.4}, "Nb 4d": {"electrons_per_atom": 4.5, "centre_eV": -2.53, "lower_mark_eV": -6.2, "upper_mark_eV": -0.6}, "Si 3p": {"electrons_per_atom": 2.9, "centre_eV": -3.99, "lower_mark_eV": -7.9, "upper_mark_eV": -1.8}}, "states_at_the_fermi_level_per_eV_per_atom": 0.38, "mean_states_per_eV_per_atom_in_ranges_from_the_fermi_level": {"−1.5 to 0 eV": 0.43, "−0.3 to 0 eV": 0.37, "0 to 0.3 eV": 0.45, "0 to 1.5 eV": 0.52}, "shares_at_the_fermi_level_percent": {"Nb 4d": 48, "Sc 3d": 32, "Si 3p": 12, "the rest": 8}, "states_at_the_fermi_level_per_eV_per_atom_of_its_element": {"Sc 3d": 0.48, "Nb 4d": 0.73, "Si 3p": 0.093}}, "ground_state": {"method": "r²SCAN", "program": "our DFT code", "energy_above_hull_meV_per_atom": 68, "magnetic_order": "none"}, "notes_on_the_results": {"notes": ["Within 1.5 eV of the Fermi level the density of states, per eV and atom and averaged over about 0.1 eV, is highest (0.73) at the lower end of that range. Within 1.5 eV of the Fermi level it is lowest (0.34) at −0.65 eV."]}, "run_times": {"this_property": ["Our DFT code, r²SCAN single point with density of states (16 atoms, 196 k-points, 1,183-point k-mesh for the density of states): 41 s on 16 vCPUs (AMD EPYC)."]}}